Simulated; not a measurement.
{"formula": "AgMg2InSe4", "space_group": "Cm", "property": "point defect", "of": {"defect": "Li on Mg's site", "site": ["Mg", "2a", 0.2277, 0, 0.5757]}, "method": {"name": "r²SCAN+rVV10 supercell at one k-point, searched from several starting structures in PBEsol, corrected for its size, and set against HSE06's band edges", "program": "VASP 6.6.1, with our DFT code for the band edges and the permittivity, and pydefect 0.10.1 for the correction", "known_error": "Twenty-four acceptors' levels were 0.26 eV from measured ones on average, and mostly too deep; formation energies were 0.5 eV off for Schottky and Frenkel pairs, nearly all in halides, and a like calculation of neutral oxygen vacancies was 0.8 eV off."}, "notes": ["Charges from +1 to −1 were calculated, in a supercell of 48 atoms whose images lie 10.1 Å apart. There, at one mean-value k-point, away from Γ, VASP relaxed eleven defect structures with PBEsol, and then, with r²SCAN+rVV10, the best at each charge that the defect held. A relaxation stops, often at its first step in the second functional, once it is predicted to gain under 4 meV more in the first or 8 meV in the second, and that gain is counted. One that runs out of steps may have up to 50 meV left. The size correction (after Kumagai and Oba) uses a static permittivity of 8.3 to 9.8 by axis. Of two sites it is on the one that is lowest at a charge of −1, by 0.06 eV in PBEsol. Its other charges were started only there, and on another site its levels may differ.", "The remaining notes are on the crystal's structure and ground state.", "r²SCAN+rVV10 puts Cu's and Ag's filled d levels too high, so such a compound's gap is typically 0.6 to 1.1 eV too narrow, and can close."], "caution": "Some of these results are doubtful; see the notes after them.", "values": {"host_band_gap_eV": 1.16, "stable_charges": [0, -1], "transition_levels": [{"charges": "0/-1", "above_valence_band_eV": 0.14, "below_conduction_band_eV": 1.02, "kind": "probably a shallow acceptor"}], "formation_energy_with_fermi_level_at_valence_band_top_eV": {"+1": 1.14, "0": 0.69, "-1": 0.83}, "formation_energy_with_fermi_level_in_mid_gap_eV": 0.25, "growth_for_these_energies": {"favours_the_defect": "most", "chemical_potentials_from_elements_at_0_K_eV": {"Li": -2.27, "Mg": -2.88}, "in_equilibrium_with": ["the phases into which the crystal would decompose, in its place", "solid MgSe from the Materials Project", "solid AgInSe₂ from the Materials Project", "solid Ag₂Se from the Materials Project", "solid MgSe₂ from the Materials Project", "solid LiInSe₂ from the Materials Project"]}, "unpaired_electrons": {"0": 1, "-1": 0}}, "structure": {"cell": {"a": 15.444, "b": 4.238, "c": 7.34, "beta": 117.11}, "sites": [["Ag", "2a", 0, 0, 0], ["Mg", "2a", 0.2277, 0, 0.5757], ["Mg", "2a", 0.7388, 0, 0.0929], ["In", "2a", 0.4761, 0, 0.52], ["Se", "2a", 0.1876, 0, 0.2022], ["Se", "2a", 0.413, 0, 0.7843], ["Se", "2a", 0.6687, 0, 0.6945], ["Se", "2a", 0.9296, 0, 0.2799]], "relaxed_in": "r²SCAN+rVV10", "starting_structure": "a calculated one, made by putting other elements into a structure from the Materials Project or the Crystallography Open Database and relaxing it with the learned potential PET-OMat"}, "ground_state": {"method": "r²SCAN+rVV10", "program": "our DFT code", "energy_above_hull_meV_per_atom": 36, "magnetic_order": "none"}, "notes_on_the_results": {"notes": ["Aligned by the mean electrostatic potential, HSE06's valence-band top lies 0.41 eV below r²SCAN+rVV10's, and its conduction-band bottom 0.19 eV above r²SCAN+rVV10's, whose gap is 0.57 eV with the supercell's settings. Unless it is said below, a deep level stays put while those edges move, so its depth changes by that edge's shift.", "No positive state was found to be stable in the gap (though the crossing (+1/0) lies only 0.44 eV inside the valence band). At a charge of 0 the hole has a wide orbital made of the band's own states, so that hole's energy is counted from the valence-band top, and moves with it from r²SCAN to HSE06.", "At a charge of −1, it has 4 Se at 2.47 to 2.57 Å, where Mg had 4 Se at 2.52 to 2.61 Å. At a charge of 0, with one unpaired electron and 76% of the atoms' spin on five Se and three Ag, it has 4 Se at 2.46 to 2.56 Å, where Mg had 4 Se at 2.52 to 2.61 Å.", "At a charge of +1 it or the atoms near it can rearrange, but the best such structure that was found misses being stable by 0.44 eV where it comes nearest: it has 4 Se at 2.53 to 2.66 Å, where Mg had 4 Se at 2.52 to 2.61 Å (of which 1 Se is now 3.09 Å away), and lies 1.4 Å off the site, and one Se atom has moved 1.3 Å towards the defect's site, and two Se have formed a bond of 2.41 Å.", "These energies put the crystal 36 meV per atom above its competing phases of other formulas, so it is taken as level with them, which narrows the chemical potentials' range or fixes them.", "With the Fermi level less than 0.33 eV below the conduction-band bottom its energy is below zero, so it would form until it had pushed the Fermi level back.", "The level (0/−1) is probably shallow, since nearly all of its depth is the correction for the cell's size. Only the nearest neighbours are listed, so longer bonds may be left out."]}, "run_times": {"this_property": ["Our DFT code, r²SCAN single point, 2 runs (8 atoms): 10 s (48 k-points) and 22 s (200 k-points) on 4 vCPUs (AMD EPYC).", "Our DFT code, r²SCAN single point with band energies (8 atoms, 120 k-points, bands at 146 k-points): 12 s on 16 vCPUs (AMD EPYC).", "Our DFT code, r²SCAN single point with band energies (8 atoms, 120 k-points, bands at 21 k-points): 20 s on 4 vCPUs (AMD EPYC).", "Our DFT code, HSE06 single point with band energies (8 atoms, 80 k-points, bands at 1 k-point): 86 s on 16 vCPUs (AMD EPYC).", "Our DFT code, r²SCAN single point with band energies (8 atoms, 108 k-points, bands at 4 k-points): 17 s on 4 vCPUs (AMD EPYC).", "Our DFT code, r²SCAN DFPT Γ-point phonons, permittivity and Born charges with their ground state (8 atoms, 200 k-points, further k-points of its own for the field's response): 2.0 min on 16 vCPUs (AMD EPYC).", "pydefect, finite-size charge corrections, 14 runs: 2 to 3 s each on 4 vCPUs, summing to 29 s.", "Its runs, timed or not, include those on the perfect crystal, and any on an element, but not those behind its hull of competing phases."]}}